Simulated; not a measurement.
{"formula": "BaMgRuGa2", "space_group": "P4/mmm", "property": "optical response and colour of a metal", "method": {"name": "r²SCAN", "program": "dft", "known_error": "In our tests on 21 metals, its reflectance near 633 nm missed the measured one by 4 percentage points in the median, but by 19 to 28 in copper, TiN and AuAl₂, and in an earlier test by 38 in VN."}, "notes": ["The spectrum is that of independent particles, without local fields or spin–orbit coupling. The free electrons' damping isn't calculated, but taken as 0.1 eV. The transitions between bands are smeared by 0.1 eV, and their lifetimes, which would smooth peaks and dips, are left out.", "A reflectance is a flat surface's at normal incidence, and the colour is that of its mirror reflection in daylight. They and ε are means over polarisations. The film is free-standing and has that mean ε, and the sunlight is AM1.5G. The sphere is far smaller than the wavelength, and a value for a range is a mean over photon energy.", "The lowest plasmon is taken as the first energy at which ε₁ rises through zero with an ε₂ under 2, or under 5 if that zero is sharp. The strongest peak of energy loss can lie far higher. Over 8 eV ε₁ often grazes zero, so the plasmon can be many eV wide, and another zero could have counted. Its energy hasn't been tested against measurement."], "structure": {"cell": {"a": 4.864, "c": 5.029}, "sites": [["Ba", "1a", 0, 0, 0], ["Mg", "1c", 0.5, 0.5, 0], ["Ru", "1d", 0.5, 0.5, 0.5], ["Ga", "2e", 0, 0.5, 0.5]], "relaxed_in": "r²SCAN", "starting_structure": "a calculated one from the Open Quantum Materials Database"}, "values": {"unscreened_plasma_energy_of_free_electrons_eV": 3.22, "least_unscreened_plasma_energy_over_polarisations_eV": 3.06, "polarisation_of_plasmon_and_onset": "none, as they are those of the mean ε", "lowest_plasmon_eV": 11.86, "interband_onset_eV": 0.55, "reflectance_percent": {"450 nm": 44, "550 nm": 40, "633 nm": 38, "650 nm": 38}, "permittivity_at_633_nm": {"ε1": 12, "ε2": 9.7}, "interband_ε2": {"0.5 eV": 0.85, "0.75 eV": 1.5, "1 eV": 2.0, "1.25 eV": 3.5, "1.5 eV": 6.2, "2 eV": 9.8, "3 eV": 15, "5 eV": 6.6}, "colour_CIELAB": {"L*": 69, "a*": 0, "b*": -4, "C*": 4}, "sunlight_absorbed_by_an_opaque_piece_percent": 61, "daylight_through_a_10_nm_film_percent": 33, "width_of_hyperbolic_range_eV": 0.0, "absorption_of_a_small_sphere_in_water_um2_per_um3": {"400 to 700 nm": 10, "700 to 1350 nm": 3.5}, "mean_interband_ε2_from_800_to_2500_nm": 2.8}, "ground_state": {"method": "r²SCAN", "program": "dft", "energy_above_hull_meV_per_atom": 0, "magnetic_order": "none"}, "notes_on_the_results": {"notes": ["The free electrons' plasma energy is 3.22 eV (3.3 across c and 3.1 along c). The mean ε₁ first rises through zero at 0.83 eV, but with an ε₂ of 3.4 that is too damped to count as a plasmon. With such a loss a zero counts only if its width is under a fifth of its energy, and this one's width is 0.18 eV, which depends on the assumed damping. The lowest zero that is sharp, or has little loss, is the plasmon at 11.86 eV. By axis, the lowest plasmons are: none under 8 eV (a zero at 0.82 eV is too damped) across c and 0.86 eV along c.", "Up to 8 eV, the mean ε₂ of the transitions between bands has a local peak of 16 at 2.9 eV. It first reaches 1 at 0.55 eV. A clear window, in which it stays under 1 just above the plasmon, is looked for only where the plasmon lies under 5 eV.", "Between 0.5 and 5 eV, a small sphere of it in water absorbs with its most prominent peak at 0.77 eV, where its cross-section for each volume is 23 μm² per μm³ and ε is −3.5 + 2.3i for the polarisation that absorbs most. By 5 eV that cross-section has risen further, to 73. The sphere's plasmon needs ε₁ near −3.5 and a small ε₂.", "From 3.87 eV to 5.78 eV, ε₁ is negative for one polarisation and positive for another. But to count as hyperbolic it has to be larger in size than ε₂ in both, and no such range is 0.05 eV wide. Within that stretch it comes nearest at 4.14 eV, where ε is −4.9 + 13i across c and 3.0 + 8.2i along c."]}, "run_times": {"this_property": ["r²SCAN single point with independent-particle optics (5 atoms, 490 k-points, 44 empty bands): 6.8 min on 4 vCPUs (AMD EPYC)."]}}